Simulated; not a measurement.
{"formula": "BaAgSeF", "space_group": "P4/nmm", "property": "Raman spectrum", "method": {"name": "harmonic modes at Γ, from force constants, Born charges and Raman tensors by perturbation theory in r²SCAN, with Placzek's formula for a powder's areas at 532 nm and 300 K, off resonance", "program": "The DFT code, with our own scripts for the modes, their symmetries and their areas", "known_error": "In our tests on 40 insulators, half of 110 measured Raman lines were met within 1.4%, and nine in ten within 7%; the line of largest area was the one that is measured strongest in 8 of 10 crystals (whose spectra we took from memory), and no efficiency was set against a measured one."}, "notes": ["Strongest means of largest area. Widths aren't calculated, and a narrow line may stand taller.", "Only a few kinds of bond are examined in naming a mode's motion, so it may also stretch others.", "The remaining notes are on the crystal's structure and ground state.", "r²SCAN puts Cu's and Ag's filled d levels too high, so such a compound's gap is typically 0.6 to 1.1 eV too narrow, and can close."], "caution": "Some of these results are doubtful; see the notes after them.", "values": {"lines_allowed_by_symmetry": 8, "strongest_line_cm-1": 68, "strongest_line_percent_of_area": 35, "strongest_line_efficiency_1e-9_per_cm_per_sr": 470, "total_efficiency_1e-9_per_cm_per_sr": 1400, "lines": [{"frequency_cm-1": 54, "symmetry": "Eg", "area_percent_of_strongest": 81, "kinetic_energy_and_motion": "Ag 64%, Se 27%"}, {"frequency_cm-1": 68, "symmetry": "B1g", "area_percent_of_strongest": 100, "kinetic_energy_and_motion": "Ag 100%; stretches Ag–Se"}, {"frequency_cm-1": 86, "symmetry": "Eg", "area_percent_of_strongest": 7, "kinetic_energy_and_motion": "Ba 82%, Ag 16%"}, {"frequency_cm-1": 121, "symmetry": "A1g", "area_percent_of_strongest": 25, "kinetic_energy_and_motion": "Ba 76%, Se 24%"}, {"frequency_cm-1": 132, "symmetry": "Eg", "area_percent_of_strongest": 14, "kinetic_energy_and_motion": "Se 72%, Ag 19%; stretches Ag–Se"}, {"frequency_cm-1": 159, "symmetry": "A1g", "area_percent_of_strongest": 20, "kinetic_energy_and_motion": "Se 76%, Ba 24%; stretches Ag–Se"}, {"frequency_cm-1": 206, "symmetry": "B1g", "area_percent_of_strongest": 32, "kinetic_energy_and_motion": "F 100%; stretches Ba–F"}, {"frequency_cm-1": 247, "symmetry": "Eg", "area_percent_of_strongest": 8, "kinetic_energy_and_motion": "F 98%; stretches Ba–F"}], "optical_modes_by_where_symmetry_allows_them": {"Raman": "2A1g + 2B1g + 4Eg", "infrared": "3A2u + 3Eu"}, "mean_electronic_permittivity": 5.08}, "structure": {"origin_choice": 2, "cell": {"a": 4.354, "c": 9.489}, "sites": [["Ag", "2a", 0.75, 0.25, 0], ["Ba", "2c", 0.25, 0.25, 0.3411], ["Se", "2c", 0.25, 0.25, 0.8185], ["F", "2b", 0.75, 0.25, 0.5]], "relaxed_in": "r²SCAN", "starting_structure": "a calculated one from the Materials Project"}, "ground_state": {"method": "r²SCAN", "program": "dft", "energy_above_hull_meV_per_atom": 0, "magnetic_order": "none"}, "notes_on_the_results": {"notes": ["The line at 54 cm⁻¹ is 81% as strong as the strongest, so a small error could make them change places.", "In the vibration at 68 cm⁻¹, with the largest move of an atom taken as 0.1 Å, the first-order changes of length include −0.06 to +0.06 Å for Ag–Se (2.78 Å long).", "With a least direct gap of only 1.75 eV in r²SCAN, the Raman strengths are rough, and in our test a gap of 1.2 eV gave ZnO the wrong strongest line. They grow fast as a gap narrows, so any error in the gap shows in them, and a laser of 2.33 eV that is near the real gap, or above it, gives other strengths, by resonance.", "A separate calculation of its harmonic spectrum, by frozen waves, found no imaginary mode at its own wavevectors."]}, "run_times": {"this_property": ["r²SCAN DFPT Γ-point phonons, permittivity and Born charges with their ground state (8 atoms, 72 k-points, further k-points of its own for the field's response): 31 s on 16 vCPUs (AMD EPYC).", "r²SCAN DFPT Raman tensors and χ⁽²⁾ with their ground state (8 atoms, 108 k-points, 256-point k-mesh for the density and further k-points of its own for the field's response): 2.6 min on 16 vCPUs (Intel Xeon).", "Together these used 51 vCPU-minutes."]}}